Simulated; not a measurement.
{"formula": "BaTh(PO4)2", "space_group": "C2/c", "property": "electronic permittivity and Born charges", "method": {"name": "HSE06 perturbation theory, with the ions held, on the structure from r²SCAN", "program": "dft", "known_error": "In our tests of HSE06 on 19 crystals without moments, the electronic permittivity was typically 2% from the measured one, and at worst 35% too low."}, "notes": ["The indices and the reflectance, at normal incidence, hold well below the gap and above the vibrations, and the polarisability is by Clausius and Mossotti's relation. A single permittivity is a mean over directions, and the single index and the reflectance follow from the mean electronic permittivity. The principal indices are listed lowest first, and the birefringence is their spread.", "Tensors have x along a and y in the plane of a and b, and a Born tensor is that of the atom at its site's listed position, with a row for each direction of the field. An element's sites are numbered in the structure's order.", "The structure's stability wasn't tested in HSE06.", "The values leave out spin–orbit coupling.", "The remaining notes are on the crystal's structure and ground state.", "The gap in r²SCAN is typically 20 to 30% too narrow, by our tests.", "With spin–orbit coupling a gap in r²SCAN is usually too narrow, so it needn't be nearer the real one than the gap without."], "values": {"electronic_permittivity": 3.04, "refractive_index": 1.74, "principal_refractive_indices": [1.688, 1.765, 1.779], "birefringence": 0.091, "reflectance_below_the_gap": 0.074, "electronic_polarisability_Å3_per_formula_unit": 15.7, "electronic_permittivity_tensor": [[2.87, 0, -0.08], [0, 3.16, 0], [-0.08, 0, 3.09]], "born_charges_e": [{"site": "Ba", "mean": 2.85, "tensor": [[3.38, 0.02, 0.09], [-0.01, 2.58, 0.03], [0.14, 0.05, 2.58]]}, {"site": "Th", "mean": 5.27, "tensor": [[4.22, 0, -0.32], [0, 5.91, 0], [-0.23, 0, 5.69]]}, {"site": "P", "mean": 3.45, "tensor": [[2.7, 0.08, -0.28], [0.31, 4.02, 0.18], [-0.45, -0.06, 3.63]]}, {"site": "O1", "mean": -1.79, "tensor": [[-1.94, 0.29, -0.02], [0.38, -1.8, -0.32], [0.01, -0.34, -1.62]]}, {"site": "O2", "mean": -1.98, "tensor": [[-1.44, -0.32, 0.26], [-0.48, -2.96, 0.69], [0.37, 0.65, -1.55]]}, {"site": "O3", "mean": -1.91, "tensor": [[-1.43, -0.15, 0.17], [-0.22, -1.46, -0.23], [0.07, -0.16, -2.86]]}, {"site": "O4", "mean": -1.82, "tensor": [[-1.69, -0.04, -0.01], [-0.11, -2.04, 0.39], [0.04, 0.45, -1.74]]}]}, "structure": {"cell": {"a": 12.769, "b": 5.453, "c": 9.544, "beta": 101.76}, "sites": [["Ba", "4c", 0.25, 0.25, 0], ["Th", "4e", 0, 0.1774, 0.25], ["P", "8f", 0.0919, 0.2654, 0.6089], ["O", "8f", 0.0267, 0.1905, 0.9116], ["O", "8f", 0.1112, 0.4819, 0.1801], ["O", "8f", 0.1274, 0.2775, 0.4641], ["O", "8f", 0.1537, 0.0603, 0.7034]], "relaxed_in": "r²SCAN", "starting_structure": "a calculated one from the Materials Project"}, "ground_state": {"method": "r²SCAN", "program": "dft", "energy_above_hull_meV_per_atom": 0, "magnetic_order": "none"}, "run_times": {"this_property": ["HSE06 single point (24 atoms, 9 k-points): 13 s on 16 vCPUs (AMD EPYC).", "HSE06 DFPT permittivity and Born charges with their ground state (24 atoms, 9 k-points, further k-points of its own for the field's response): 62 s on 16 vCPUs (AMD EPYC).", "Together these used 20 vCPU-minutes."]}}